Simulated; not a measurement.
{"material": "amorphous Si₅₃B₃₈Zn₉ oxide", "family": "silicate glasses and oxynitrides", "design": {"base": "Si", "second": "B", "second_percent": 38, "third": "Zn", "third_percent": 9, "fourth": null, "fourth_percent": 0, "nitrogen": 0}, "nominal_atomic_percent": {"B": 13.97, "O": 63.24, "Si": 19.49, "Zn": 3.31}, "method": "One cell of this glass, which learned potentials quenched from the melt and DFT then relaxed. One cell's values scatter about the glass's. Springs kept the hot anions from pairing. So fast a quench leaves more disorder than a real glass has, and the composition may really crystallise or unmix. VASP then calculated the cells in r²SCAN+rVV10 at one k-point, without spin. A cell counts as relaxed if no force is over 0.15 eV/Å. A learned potential proposes how the ions follow a strain or a field, and directions in which it slides are pinned. That can leave one cell's modulus a fifth too high. The moduli are Voigt's averages, an upper bound. Neighbours are counted within 1.32 times the cation's usual distance to its three nearest anions, and their means are over the cations. The mean bond length averages each kind of bond's median. The formation energy is from the elements' crystals and molecules, whose runs had their own cutoff and k-meshes, with no correction. The electrons' responses are plain r²SCAN's. The spectrum is of independent electrons on a finer mesh, with the empty bands raised by HSE06's shift. Tauc's line is fitted where α is 30,000 to 200,000 per cm, and no gap is given where it ends well below the cells' lowest transitions. The index is at 633 nm, from ε∞ in a finite field, with that spectrum's dispersion.", "check_against_measurements": {"summary": "Against measurements on dense films and bulk glasses of oxides and oxynitrides, this method's mean error, and its root-mean-square error in a change, were: density 1% low and 5% (45 cases); Young's modulus 18% low and 21% (29 cases); index 1% high and 3% (34 cases); dielectric constant κ 3% low and 37% (76 cases); Tauc gap 13% low and 23% (31 cases, and 1 with no value). Over amorphous materials of all sorts, they were 1% high and 2% for 50 bond lengths, and 1% high and 13% for 53 coordination numbers. No formation energy or thermal conductivity was compared.", "properties": {"density": {"bar": "met", "least_change_taken_as_resolved": "12%"}, "Young's modulus": {"bar": "missed, with an error in a change of 21% (23% among films), against a bar of 11% and 64% for predicting no change", "least_change_taken_as_resolved": "26%"}, "refractive index": {"bar": "missed, with an error in a change of 4.1% among films, against a bar of 3.5% and 19% for predicting no change", "least_change_taken_as_resolved": "7%"}, "dielectric constant κ": {"bar": "missed, with an error in a change of 37% (45% among films), against a bar of 15% and 90% for predicting no change", "least_change_taken_as_resolved": "57%"}, "Tauc gap": {"bar": "missed, with an error in a change of 23%, against a bar of 9% and 39% for predicting no change", "least_change_taken_as_resolved": "26%"}, "mean bond length": {"bar": "missed, with an error in a change of 2.7% among films, against a bar of 2% and 22% for predicting no change", "least_change_taken_as_resolved": "4%"}, "mean coordination number": {"bar": "missed, with an error in a change of 13% (15% among films), against a bar of 10% and 69% for predicting no change", "least_change_taken_as_resolved": "17%"}}}, "atoms_in_the_cell": {"B": 14, "O": 64, "Si": 20, "Zn": 3}, "density_g_per_cm3": 2.393, "youngs_modulus_gpa": 59.304, "mean_coordination": 3.73, "mean_bond_length_angstrom": 1.584, "formation_energy_ev_per_atom": -2.71, "static_dielectric_constant": 4.532, "refractive_index": 1.507, "tauc_gap_ev": 6.775, "bulk_modulus_gpa": 40.869, "shear_modulus_gpa": 23.568, "electronic_dielectric_constant": 2.246, "hse06_gap_between_levels_at_gamma_ev": 5.839, "failures": [], "structure_from_the_learned_potential": {"cubic_cell_side_angstrom": 11.051, "positions_angstrom": {"B": [[5.528, 0.392, 7.376], [6.851, 10.999, 3.289], [0.172, 2.118, 3.012], [7.258, 4.429, 5.269], [2.245, 2.541, 1.802], [2.828, 5.61, 3.619], [5.205, 6.832, 1.283], [6.734, 4.802, 1.31], [2.915, 6.917, 0.159], [9.22, 10.349, 9.396], [3.661, 2.206, 11.008], [9.825, 7.854, 9.973], [7.565, 8.152, 5.998], [8.69, 1.319, 10.735]], "O": [[8.494, 5.136, 4.743], [8.988, 0.555, 5.545], [9.94, 7.999, 0.432], [1.486, 5.48, 3.337], [10.847, 5.627, 1.356], [6.643, 9.18, 6.226], [7.883, 10.013, 8.772], [8.772, 5.261, 8.314], [4.907, 2.17, 10.453], [10.426, 9.789, 4.267], [0.664, 4.309, 9.553], [1.71, 6.037, 7.905], [3.398, 6.839, 3.702], [9.625, 2.183, 10.204], [4.646, 10.746, 6.6], [7.454, 1.74, 0.056], [4.132, 6.126, 8.724], [2.522, 8.217, 0.235], [2.517, 2.296, 10.254], [5.512, 8.54, 9.275], [1.463, 1.824, 2.7], [2.1, 6.07, 10.543], [5.65, 0.1, 8.694], [1.596, 8.422, 4.8], [5.407, 8.174, 1.431], [6.19, 6.008, 1.72], [4.485, 8.003, 6.995], [10.241, 7.195, 4.849], [4.268, 9.062, 4.677], [7.0, 3.23, 9.026], [6.066, 5.052, 4.782], [3.433, 2.096, 1.322], [6.526, 6.51, 8.086], [7.445, 3.005, 4.685], [10.284, 1.235, 3.377], [3.582, 4.496, 3.832], [8.922, 6.788, 2.653], [1.762, 3.761, 1.375], [1.338, 10.529, 0.782], [4.029, 6.362, 0.743], [7.788, 4.21, 1.845], [5.953, 10.479, 2.448], [10.822, 6.945, 9.472], [8.195, 10.755, 3.164], [8.494, 7.475, 9.638], [2.758, 9.248, 2.635], [10.754, 3.467, 2.925], [3.827, 5.142, 6.287], [8.42, 7.7, 6.967], [0.683, 2.034, 8.45], [9.243, 2.775, 7.692], [4.014, 10.317, 0.655], [9.06, 11.011, 10.732], [10.114, 9.254, 9.532], [6.509, 10.106, 11.017], [2.866, 3.729, 8.189], [4.907, 2.788, 5.332], [9.744, 0.296, 8.414], [6.45, 1.272, 6.795], [6.305, 0.705, 4.285], [7.176, 4.182, 6.655], [6.146, 4.231, 0.199], [7.631, 7.687, 4.733], [0.21, 7.978, 2.586]], "Si": [[6.304, 1.966, 5.254], [6.391, 2.847, 10.481], [1.697, 3.113, 9.136], [4.629, 4.385, 5.085], [8.112, 6.738, 8.278], [5.454, 9.745, 1.132], [5.151, 7.291, 8.298], [0.706, 4.628, 2.215], [10.15, 1.865, 8.679], [8.043, 3.854, 7.952], [0.973, 5.918, 9.383], [10.212, 7.084, 1.722], [4.984, 9.239, 6.086], [2.991, 8.392, 3.95], [6.379, 9.903, 9.45], [8.807, 6.667, 4.266], [0.108, 8.359, 4.17], [3.139, 5.267, 7.74], [2.603, 9.615, 1.066], [9.467, 0.03, 4.146]], "Zn": [[8.74, 3.674, 3.287], [10.779, 9.886, 0.261], [8.232, 11.035, 7.087]]}}, "structure_relaxed_by_dft": {"cubic_cell_side_angstrom": 11.028, "positions_angstrom": {"B": [[5.505, 0.401, 7.39], [6.815, 10.976, 3.286], [0.159, 2.115, 3.006], [7.241, 4.423, 5.26], [2.238, 2.516, 1.802], [2.833, 5.613, 3.581], [5.196, 6.819, 1.309], [6.735, 4.795, 1.326], [2.905, 6.897, 0.171], [9.202, 10.321, 9.364], [3.664, 2.178, 10.993], [9.797, 7.837, 9.947], [7.557, 8.15, 5.99], [8.687, 1.309, 10.721]], "O": [[8.479, 5.129, 4.743], [8.972, 0.531, 5.529], [9.912, 8.001, 0.428], [1.492, 5.483, 3.289], [10.814, 5.611, 1.322], [6.633, 9.174, 6.225], [7.858, 9.99, 8.754], [8.755, 5.257, 8.297], [4.909, 2.154, 10.441], [10.407, 9.772, 4.205], [0.659, 4.281, 9.542], [1.702, 6.025, 7.9], [3.404, 6.843, 3.663], [9.623, 2.174, 10.187], [4.632, 10.731, 6.606], [7.45, 1.731, 0.069], [4.123, 6.114, 8.716], [2.509, 8.198, 0.233], [2.518, 2.264, 10.237], [5.495, 8.519, 9.271], [1.447, 1.801, 2.698], [2.087, 6.042, 10.538], [5.63, 0.104, 8.706], [1.607, 8.416, 4.779], [5.388, 8.163, 1.459], [6.188, 5.999, 1.742], [4.47, 7.995, 6.98], [10.227, 7.184, 4.835], [4.271, 9.061, 4.662], [7.001, 3.222, 9.022], [6.05, 5.046, 4.77], [3.433, 2.071, 1.332], [6.512, 6.512, 8.04], [7.427, 2.992, 4.677], [10.217, 1.255, 3.348], [3.578, 4.493, 3.812], [8.905, 6.784, 2.645], [1.755, 3.732, 1.359], [1.338, 10.529, 0.754], [4.02, 6.345, 0.762], [7.801, 4.202, 1.851], [5.894, 10.49, 2.449], [10.781, 6.907, 9.463], [8.158, 10.727, 3.14], [8.456, 7.464, 9.626], [2.77, 9.258, 2.611], [10.735, 3.471, 2.919], [3.813, 5.139, 6.273], [8.422, 7.7, 6.953], [0.693, 2.019, 8.418], [9.233, 2.775, 7.668], [4.016, 10.293, 0.604], [9.058, 10.976, 10.719], [10.099, 9.226, 9.486], [6.524, 10.069, 11.014], [2.865, 3.721, 8.183], [4.89, 2.783, 5.33], [9.707, 0.302, 8.392], [6.437, 1.275, 6.806], [6.295, 0.68, 4.317], [7.153, 4.166, 6.646], [6.135, 4.218, 0.22], [7.613, 7.679, 4.724], [0.231, 7.945, 2.566]], "Si": [[6.288, 1.957, 5.258], [6.387, 2.838, 10.474], [1.702, 3.088, 9.125], [4.613, 4.38, 5.072], [8.096, 6.735, 8.254], [5.443, 9.727, 1.133], [5.134, 7.282, 8.282], [0.703, 4.619, 2.183], [10.137, 1.863, 8.655], [8.03, 3.847, 7.937], [0.961, 5.893, 9.375], [10.191, 7.07, 1.706], [4.973, 9.234, 6.076], [3.0, 8.395, 3.922], [6.365, 9.879, 9.449], [8.789, 6.657, 4.255], [0.118, 8.343, 4.147], [3.132, 5.257, 7.73], [2.601, 9.61, 1.04], [9.434, 0.027, 4.115]], "Zn": [[8.729, 3.628, 3.295], [10.759, 9.864, 0.256], [8.186, 11.019, 7.066]]}}, "run_times": ["melt and quench on the learned potential PET-MAD-S 1.6 (with VASP's single points, to correct its pressure), 6 runs (98 to 103 atoms): 3,967 to 7,510 s each on 4 vCPUs (AMD EPYC, Intel Xeon).", "r²SCAN+rVV10 relaxation in VASP, 6 runs (98 to 103 atoms): 442 to 1,000 s each on 16 vCPUs (AMD EPYC, Intel Xeon).", "r²SCAN response to a field in VASP, 4 runs (98 to 101 atoms): 988 to 1,672 s each on 16 vCPUs (AMD EPYC).", "r²SCAN response to a field in VASP (again, by damped steps, as the Born charges had missed their sum rule), 2 runs (100 to 101 atoms): 1,908 to 4,777 s each on 16 vCPUs (AMD EPYC).", "r²SCAN+rVV10 force constants in VASP, 4 runs (98 to 101 atoms): 846 to 1,333 s each on 16 vCPUs (AMD EPYC, Intel Xeon).", "r²SCAN+rVV10 elastic constants in VASP, 6 runs (98 to 103 atoms): 1,621 to 2,292 s each on 16 vCPUs (AMD EPYC, Intel Xeon).", "HSE06 levels in VASP, 4 runs (98 to 101 atoms): 115 to 269 s each on 16 vCPUs (AMD EPYC, Intel Xeon).", "r²SCAN optical spectrum in VASP, 4 runs (98 to 101 atoms): 362 to 707 s each on 16 vCPUs (AMD EPYC, Intel Xeon)."]}